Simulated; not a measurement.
{"formula": "CsTlGeTe3", "space_group": "P-1", "property": "orbital make-up of the electronic states", "method": {"name": "r²SCAN+rVV10, with Löwdin's projections of the states", "program": "our DFT code", "known_error": "In our tests on 61 crystals, our DFT code and VASP agreed within 0.05 eV on a centre and 1 point on a share nine times in ten, but another choice of orbitals often changes a share by 10 to 60% of itself, and typically moves a centre by 0.1 eV, or by 0.3 for an early metal's d and 0.7 for a metal's p."}, "notes": ["Our DFT code projects the states on free atoms' orbitals, made orthogonal by Löwdin's method, and our own script averages over energy, so counts and shares are approximate.", "A shell's centre is the mean energy of the middle 80% of its filled states, over all its element's atoms, and its marks are the means around their 10% and 90% points. Its count includes its share of the bonds, so a formally empty shell has one too.", "Energies are from the valence-band top, and states are counted down to −17 eV. A shell may have gaps between its marks, so its centre is a mean and needn't be a level. Weight in a distant band can pull a mark far out, and the centre too.", "The shares of the highest filled and the lowest empty state are means over any states that are degenerate with them. Those within 0.3 eV can differ, since a flatter band nearby can outweigh that state.", "The rest of the states lies in shells that aren't named, such as most elements' outer s, or in no orbital, as between the atoms. Most metals' empty p shells aren't projected on, so their neighbours' counts and shares take in part of that weight.", "The empty d shell of Cs isn't projected on, so the other atoms' shares take in part of that weight.", "These states are calculated without spin–orbit coupling, which would split Cs 5p, Te 5p and Tl 6p.", "The remaining notes are on the crystal's structure and ground state.", "Without spin–orbit coupling, a narrow gap in r²SCAN+rVV10 of a compound of Sb, Te, Hg or Tl can be too wide as well as too narrow."], "values": {"filled_shells": {"Cs 5p": {"electrons_per_atom": 6.0, "centre_eV": -8.35, "lower_mark_eV": -8.5, "upper_mark_eV": -8.2}, "Tl 6s": {"electrons_per_atom": 1.9, "centre_eV": -4.58, "lower_mark_eV": -5.8, "upper_mark_eV": -0.8}, "Tl 6p": {"electrons_per_atom": 1.2, "centre_eV": null, "lower_mark_eV": null, "upper_mark_eV": -0.6}, "Ge 4s": {"electrons_per_atom": 1.4, "centre_eV": -9.04, "lower_mark_eV": -12.5, "upper_mark_eV": -6.2}, "Ge 4p": {"electrons_per_atom": 2.5, "centre_eV": null, "lower_mark_eV": null, "upper_mark_eV": -1.9}, "Te 5s": {"electrons_per_atom": 1.8, "centre_eV": -10.27, "lower_mark_eV": -12.0, "upper_mark_eV": -6.0}, "Te 5p": {"electrons_per_atom": 4.4, "centre_eV": -1.63, "lower_mark_eV": -4.8, "upper_mark_eV": -0.4}}, "shares_within_0.3_eV_of_the_valence_band_top_percent": {"Te 5p": 83, "Tl 6s": 9, "Tl 6p": 4, "Ge 4p": 1, "the rest": 2}, "shares_within_0.3_eV_of_the_conduction_band_bottom_percent": {"Te 5p": 56, "Ge 4s": 21, "Tl 6p": 9, "Ge 4p": 5, "Tl 6s": 3, "Te 5s": 1, "the rest": 6}, "shares_of_the_highest_filled_state_percent": {"Te 5p": 80, "Tl 6s": 15, "Tl 6p": 3, "the rest": 2}, "shares_of_the_lowest_empty_state_percent": {"Te 5p": 55, "Ge 4s": 20, "Tl 6p": 9, "Ge 4p": 6, "Tl 6s": 2, "Te 5s": 1, "the rest": 7}}, "structure": {"cell": {"a": 7.508, "b": 7.793, "c": 9.5, "alpha": 74.29, "beta": 68.76, "gamma": 65.11}, "sites": [["Cs", "2i", 0.2231, 0.4381, 0.1576], ["Tl", "2i", 0.3953, 0.8329, 0.3892], ["Ge", "2i", 0.1268, 0.9545, 0.8051], ["Te", "2i", 0.1548, 0.2081, 0.5735], ["Te", "2i", 0.256, 0.9799, 0.0228], ["Te", "2i", 0.3001, 0.618, 0.731]], "relaxed_in": "r²SCAN+rVV10", "starting_structure": "a calculated one from the Open Quantum Materials Database"}, "ground_state": {"method": "r²SCAN+rVV10", "program": "our DFT code", "energy_above_hull_meV_per_atom": 16, "magnetic_order": "none"}, "notes_on_the_results": {"notes": ["Part of Tl 6p lies far down, among the s bands, which pull its lower mark down to −10.7 eV, and can pull its centre too, which comes out at −2.80 eV, so neither is given as a value.", "Part of Ge 4p lies far down, among the s bands, which pull its lower mark down to −10.7 eV, and can pull its centre too, which comes out at −4.39 eV, so neither is given as a value.", "The highest energy at which Cs 5p holds most of the states is −8.13 eV, and the next band begins 0.40 eV above that."]}, "run_times": {"this_property": ["Our DFT code, r²SCAN+rVV10 single point with density of states (12 atoms, 100 k-points, 504-point k-mesh for the density of states): 2.5 min on 16 vCPUs (Intel Xeon)."]}}